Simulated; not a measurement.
{"formula": "RbInAl2Cl8", "space_group": "R-3", "property": "band gap", "method": {"name": "HSE06, without phonons or spin–orbit coupling, but for the values that name the coupling", "program": "dft"}, "notes": ["HSE06's band edges were sought on its k-mesh, at points where the ground state's bands lie at or near their edges, and where its own levels pointed to a narrower gap. So a place that symmetry doesn't fix is usually taken from those bands, and is only rough.", "Coordinates of k are in the reciprocal axes of the conventional cell."], "structure": {"cell": {"a": 6.683, "c": 26.832}, "sites": [["Rb", "3a", 0, 0, 0], ["In", "3b", 0, 0, 0.5], ["Al", "6c", 0, 0, 0.2585], ["Cl", "6c", 0, 0, 0.3383], ["Cl", "18f", 0.0012, 0.4073, 0.4351]], "relaxed_in": "r²SCAN+rVV10", "starting_structure": "a calculated one from the Alexandria database"}, "values": {"band_gap_eV": 5.1, "gap_type": "indirect, but nearly direct", "valence_top_at": "near k = (0.21, −0.12, 1.47)", "conduction_bottom_at": "zone-boundary point k = (0, 0, 1.5)", "least_direct_gap_eV": 5.13, "least_direct_gap_at": "zone-boundary point k = (0, 0, 1.5)", "band_gap_with_spin_orbit_eV": 5.06}, "ground_state": {"method": "r²SCAN+rVV10", "program": "dft", "energy_above_hull_meV_per_atom": 9, "band_gap_eV": 4.48, "magnetic_order": "none"}, "notes_on_the_results": {"notes": ["At their nearest, the two edges' k-points lie 0.20 Å⁻¹ apart.", "The gap with spin–orbit coupling is HSE06's, less the 0.04 eV that the coupling takes from the gap in r²SCAN on this structure."], "on_the_method": {"known_error": "In our tests on ten ionic halides to which it gave 4 to 6 eV, HSE06 was 1.1 to 2.6 eV narrower than the measured band gap."}}, "run_times": {"this_property": ["HSE06 single point with band energies (12 atoms, 25 k-points, bands at 4 k-points): 8 s on 16 vCPUs (AMD EPYC).", "r²SCAN single point (12 atoms, 32 k-points): 5 s on 4 vCPUs (Intel Xeon).", "r²SCAN single point (12 atoms, 196 k-points): 4 s on 16 vCPUs (AMD EPYC).", "r²SCAN single point with band energies (12 atoms, 32 k-points, bands at 51 k-points): 5 s on 16 vCPUs (AMD EPYC).", "r²SCAN single point with band energies (12 atoms, 32 k-points, bands at 18 k-points): 10 s on 4 vCPUs (AMD EPYC).", "r²SCAN+SOC single point with band energies (12 atoms, 32 k-points, with a search for the band edges over many further k-points): 7 s on 16 vCPUs (AMD EPYC).", "Together these used 7.4 vCPU-minutes.", "Of these, the runs added for a study of the band edges with spin–orbit coupling (methods run: r²SCAN, r²SCAN+SOC) used 5.3 vCPU-minutes.", "A calculation may also rest on runs that weren't added for it."]}}